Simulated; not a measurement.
{"material": "HfO2 with In on 12.5% of the cation sites and Ta on 12.5% of the cation sites, stress-free", "series": ["Fluorite oxides with 4 In on cation sites and 4 Ta on cation sites, in a cell of 32 formula units, stress-free: the host changes", "HfO2 with 4 X on cation sites and 4 Ta on cation sites, in a cell of 32 formula units, stress-free: the element X changes", "HfO2 with n In on cation sites and n Ta on cation sites, in a cell of 32 formula units, stress-free: the number n changes"], "method": "Plane-wave PAW DFT in our DFT code, with static nuclei, in a neutral periodic cell of 32 formula units, Hf24In4Ta4O64. Structures were searched with the learned potential PET-MAD, which also proposed the steps, and relaxed on r²SCAN+rVV10's forces at the k-point (¼, ¼, ¼). Values in r²SCAN, PBEsol and LDA are each relaxed again in that functional, on its own lattice, and HSE06's are single points on the r²SCAN+rVV10 structures. Energies, gaps and charges are taken on four k-points that include Γ, after a search for lower electronic states, which also tries spin in the main method, and in the others if the gap is narrow. A gap is between the last filled and the first empty level there, a defect's included. The smooth cutoff is centred at 570 eV, or 510 eV in HSE06. The cell's edges are free and its angles held. The polar phase's long axis is a, its polar and spacer layers alternate along b, and its polar axis is c. Space groups are those of the pure oxides. The starting state was tested for a plateau by relaxing its atoms further, towards 0.001 eV/Å, and then its cell if they moved, and any fall of over 0.5 meV per formula unit was kept. The reversed states and any minimum on a route weren't tested so. The cations are in one fixed quasi-random arrangement. Coordinations are Hoppe's effective ones, with their weighted bond lengths. The dopants' and vacancies' sites aren't searched again in the reversed state, so it can differ in energy. Uniform reversal is a climbing elastic band on which the rows of anions along c are held in step, as is the ions' net shift along a and b. The atoms are otherwise free. A barrier is its top over the starting state. That top wasn't tested for a second unstable direction, so a lower way may lie beside it. The polarisation is half the charge that a reversal moves along c, by Berry phases. Those phases, and the images' and the reversed state's energies, are at (¼, ¼, ¼). The steepest slope is the field along c at which the band's own path would run downhill throughout. Nothing is relaxed in a field, so it only estimates the intrinsic coercive field. Real films switch by nuclei and moving walls, at lower fields. The free path holds no atoms, and its barrier depends on the cell's size. It was searched with PET-MAD, on which its way between the saddles rests. The other methods have only the saddle that is highest in the main one.", "known_errors": ["The checks against measurements give mean differences, for r²SCAN+rVV10 unless another method is named. Our marks were set beforehand. A value's is in brackets, and changes between compositions or stresses have to be within 50% of their size, with 80% going the right way.", "The polarisation by the tetragonal route, against spontaneous ones inferred from Y-doped HfO2 films: 12% off on 3 values (mark 20%). This met our marks.", "That polarisation, against √3 times the remanent one of (111) HfO2 films with Ce, Y or Zr: 2.1 times as large on 5 values (mark 20%); the changes are 46% off; 2 of 2 go the right way. This missed our marks. A remanent value counts only the part of a film that is polar and switches.", "The steepest slope of a uniform reversal's energy against its polarisation, on the route where it's least, against the coercive fields along c of (111) HfO2 films with Ce, Y or Zr: 7.7 times as large on 5 values (mark 50%). This missed our marks. Films switch by nuclei and moving walls.", "Barriers have no measured values. Other dopants weren't checked, nor the effects of vacancies or strain.", "VASP's r²SCAN+rVV10 differs by 4% on 22 barriers (of 74 meV per formula unit on average).", "In undoped crystals, on 24 barriers (of 106 meV per formula unit on average), the differences from the RPA are 5% for r²SCAN+rVV10, 7% for r²SCAN, 5% for PBEsol, 9% for LDA and 12% for HSE06.", "The free path is searched twice, the second time harder, and the lower sound one is kept. ", "Our DFT code warns that the Berry phases' mesh is coarse, but 2×2×4 k-points changed 15 polarisations by 0.3% at most.", "Another quasi-random arrangement of the dopants changed 48 uniform barriers by 11% on average, and 37 meV per formula unit at most."], "doubts": ["Some of these results are doubtful; see the notes after them."], "starting_state": {"r²SCAN+rVV10": {"a_b_c_A": [5.234, 5.008, 5.047], "volume_per_cation_site_A3": 33.07, "by_element": {"In": {"coordination": 6.5, "bond_A": 2.191, "bader_charge_e": 2.03}, "Hf": {"coordination": 6.7, "bond_A": 2.13, "bader_charge_e": 2.73}, "Ta": {"coordination": 6.5, "bond_A": 2.041, "bader_charge_e": 3.04}, "O": {"coordination": 3.3, "bond_A": 2.12, "bader_charge_e": -1.34}}, "mean_anion_shifts_from_fluorite_A": {"tetragonal_along_a": 0.358, "polar_along_c": 0.283, "antipolar_along_c": 0.289}}, "gap_eV": {"r²SCAN+rVV10": 4.14, "HSE06": 5.28}}, "uniform_reversal": {"by the tetragonal structure": {"motion": "The threefold oxygens go back through their fluorite sites, and the same layers end polar.", "barrier_meV_per_formula_unit": {"r²SCAN+rVV10": 77.0, "r²SCAN": 72.4, "PBEsol": 70.7, "LDA": 72.9, "HSE06": 70.1}, "polarisation_uC_per_cm2": {"r²SCAN+rVV10": 53.3, "r²SCAN": 50.6, "PBEsol": 53.3, "LDA": 56.1}, "steepest_slope_as_a_field_there_and_back_MV_per_cm": {"r²SCAN+rVV10": [15.5, 15.7], "r²SCAN": [14.0, 14.5], "PBEsol": [14.8, 14.7], "LDA": [15.9, 16.0]}, "reversed_state's_energy_meV_per_formula_unit": {"r²SCAN+rVV10": 0.0, "r²SCAN": 0.0, "PBEsol": 0.2, "LDA": 0.2}, "r²SCAN+rVV10": {"tetragonal_minimum": "none, so the band may pass by other structures", "anions'_mean_travel_against_the_cations_A": 0.564, "effective_charge_of_an_anion_over_that_travel_e": -1.95, "images": {"charge_switched_uC_per_cm2": [0.0, 7.6, 15.1, 23.0, 32.5, 39.7, 54.1, 62.2, 75.2, 84.8, 92.4, 99.4, 106.6], "energy_meV_per_formula_unit": [0.0, 8.3, 28.6, 53.2, 71.9, 76.5, 76.4, 76.8, 71.5, 52.1, 27.9, 8.3, 0.0], "largest_force_left_eV_per_A": 0.06}}, "top": {"r²SCAN+rVV10": {"a_b_c_A": [5.224, 5.054, 5.04], "volume_per_cation_site_A3": 33.27, "by_element": {"In": {"coordination": 5.9, "bond_A": 2.174, "bader_charge_e": 2.03}, "Hf": {"coordination": 6.4, "bond_A": 2.128, "bader_charge_e": 2.74}, "Ta": {"coordination": 4.9, "bond_A": 1.969, "bader_charge_e": 3.02}, "O": {"coordination": 3.0, "bond_A": 2.109, "bader_charge_e": -1.34}}, "mean_anion_shifts_from_fluorite_A": {"tetragonal_along_a": 0.305, "polar_along_c": -0.042, "antipolar_along_c": -0.037}}, "gap_eV": {"r²SCAN+rVV10": 4.19, "HSE06": 5.31}}}, "with the layers changing roles": {"motion": "The spacer layers turn polar as the polar ones turn into spacers. Halfway is the Pbcn structure, or the tetragonal one where the antipolar shift vanishes.", "barrier_meV_per_formula_unit": {"r²SCAN+rVV10": 58.2, "PBEsol": 55.6, "HSE06": 21.5}, "HSE06_along_the_band": {"about": "The r²SCAN+rVV10 top is image 9, where the start is 0. HSE06 was run on each inner image whose r²SCAN+rVV10 energy over the start is positive and exceeds 80% of HSE06's at that top, and its highest counts as its top. Its own path wasn't relaxed.", "energy_by_image_meV_per_formula_unit": {"2": 18.2, "3": 15.8, "4": -3.8, "5": -29.2, "6": -46.9, "7": -26.8, "8": 0.1, "9": 19.5, "10": 21.5}}, "polarisation_uC_per_cm2": {"r²SCAN+rVV10": 53.6, "r²SCAN": 50.9, "PBEsol": 53.6, "LDA": 56.4}, "steepest_slope_as_a_field_there_and_back_MV_per_cm": {"r²SCAN+rVV10": [14.7, 13.7], "r²SCAN": [20.0, 18.3], "PBEsol": [14.9, 14.0], "LDA": [16.1, 15.7]}, "reversed_state's_energy_meV_per_formula_unit": {"r²SCAN+rVV10": -0.4, "r²SCAN": 0.1, "PBEsol": 0.0, "LDA": -0.4}, "antipolar_shift_near_halfway_A": {"r²SCAN+rVV10": 0.4, "r²SCAN": 0.41, "PBEsol": 0.4, "LDA": 0.4}, "r²SCAN+rVV10": {"anions'_mean_travel_against_the_cations_A": 0.569, "effective_charge_of_an_anion_over_that_travel_e": -1.95, "images": {"charge_switched_uC_per_cm2": [0.0, 10.0, 22.3, 34.5, 42.5, 48.5, 53.0, 57.2, 63.4, 71.3, 84.0, 97.1, 107.2], "energy_meV_per_formula_unit": [0.0, 12.4, 41.7, 55.8, 49.1, 34.3, 25.0, 35.6, 51.3, 58.2, 43.7, 12.5, -0.4], "largest_force_left_eV_per_A": 0.05}}, "top": {"r²SCAN+rVV10": {"a_b_c_A": [5.48, 4.987, 5.104], "volume_per_cation_site_A3": 34.87, "by_element": {"In": {"coordination": 5.9, "bond_A": 2.165, "bader_charge_e": 2.03}, "Hf": {"coordination": 5.8, "bond_A": 2.086, "bader_charge_e": 2.74}, "Ta": {"coordination": 5.7, "bond_A": 1.997, "bader_charge_e": 3.05}, "O": {"coordination": 2.9, "bond_A": 2.08, "bader_charge_e": -1.34}}, "mean_anion_shifts_from_fluorite_A": {"tetragonal_along_a": 0.471, "polar_along_c": -0.108, "antipolar_along_c": 0.306}}, "gap_eV": {"r²SCAN+rVV10": 4.48, "HSE06": 5.62}}}, "across the cation planes": {"motion": "The threefold oxygens go on through a plane of cations, by the Pbcm structure. That moves charge the opposite way to the other two routes.", "barrier_meV_per_formula_unit": {"r²SCAN+rVV10": 155.5, "r²SCAN": 167.2, "PBEsol": 155.0, "LDA": 152.7, "HSE06": 182.0}, "polarisation_uC_per_cm2": {"r²SCAN+rVV10": 68.6, "r²SCAN": 70.6, "PBEsol": 68.6, "LDA": 68.1}, "steepest_slope_as_a_field_there_and_back_MV_per_cm": {"r²SCAN+rVV10": [18.8, 17.1], "r²SCAN": [19.8, 17.9], "PBEsol": [19.2, 17.3], "LDA": [19.3, 17.4]}, "reversed_state's_energy_meV_per_formula_unit": {"r²SCAN+rVV10": 1.8, "r²SCAN": 2.2, "PBEsol": 2.1, "LDA": 1.8}, "r²SCAN+rVV10": {"anions'_mean_travel_against_the_cations_A": 0.695, "effective_charge_of_an_anion_over_that_travel_e": -2.04, "images": {"charge_switched_uC_per_cm2": [0.0, 8.1, 19.1, 32.9, 49.0, 68.6, 86.3, 103.2, 117.9, 129.2, 137.2], "energy_meV_per_formula_unit": [0.0, 10.1, 44.5, 96.6, 139.0, 155.2, 140.0, 96.4, 45.6, 11.8, 1.8], "largest_force_left_eV_per_A": 0.04}}, "top": {"r²SCAN+rVV10": {"a_b_c_A": [5.244, 4.958, 4.983], "volume_per_cation_site_A3": 32.4, "by_element": {"In": {"coordination": 5.9, "bond_A": 2.159, "bader_charge_e": 2.02}, "Hf": {"coordination": 6.3, "bond_A": 2.121, "bader_charge_e": 2.72}, "Ta": {"coordination": 6.0, "bond_A": 2.013, "bader_charge_e": 3.01}, "O": {"coordination": 3.1, "bond_A": 2.095, "bader_charge_e": -1.33}}, "mean_anion_shifts_from_fluorite_A": {"tetragonal_along_a": 0.365, "polar_along_c": 0.621, "antipolar_along_c": 0.619}}, "gap_eV": {"r²SCAN+rVV10": 4.1, "HSE06": 5.15}}}}, "easiest_uniform_route": {"r²SCAN+rVV10": "with the layers changing roles", "PBEsol": "with the layers changing roles", "LDA": "by the tetragonal structure", "HSE06": "with the layers changing roles"}, "lowest_free_path_found": {"search": "PET-MAD relaxed 14 paths, towards 3 reversed states. The one that was kept, by its r²SCAN+rVV10 top, began as the route with the layers changing roles, taken as a moving front. It has 2 high summits in PET-MAD, of which r²SCAN+rVV10 refined 1.", "barrier_meV_per_formula_unit": {"r²SCAN+rVV10": 50.3, "r²SCAN": 27.5, "PBEsol": 47.5, "HSE06": 10.9}, "PET-MAD": {"deepest_well_on_the_way_under_both_polar_states_meV_per_formula_unit": 20}, "r²SCAN+rVV10": {"barrier_eV_per_cell": 1.61, "barrier_over_the_lowest_uniform_one": 0.86, "rows_of_oxygen_at_the_top": {"under a fifth of the way": 0, "on their way": 14, "over four fifths of the way": 2}}, "top": {"r²SCAN+rVV10": {"a_b_c_A": [5.481, 4.983, 5.109], "volume_per_cation_site_A3": 34.89, "by_element": {"In": {"coordination": 5.8, "bond_A": 2.16, "bader_charge_e": 2.03}, "Hf": {"coordination": 5.9, "bond_A": 2.089, "bader_charge_e": 2.74}, "Ta": {"coordination": 5.7, "bond_A": 1.988, "bader_charge_e": 3.04}, "O": {"coordination": 2.9, "bond_A": 2.08, "bader_charge_e": -1.34}}, "mean_anion_shifts_from_fluorite_A": {"tetragonal_along_a": 0.47, "polar_along_c": -0.1, "antipolar_along_c": 0.299}}, "gap_eV": {"r²SCAN+rVV10": 4.46, "HSE06": 5.59}}}, "changes": {"from": "HfO2, stress-free", "the barrier to uniform reversal by the tetragonal structure, in meV per formula unit": {"r²SCAN+rVV10": -8.6, "r²SCAN": -12.2, "PBEsol": -9.1, "LDA": -6.0, "HSE06": -10.1, "methods_agree_on_the_sign": "yes"}, "the barrier to uniform reversal with the layers changing roles, in meV per formula unit": {"HSE06": -30.5, "methods_agree_on_the_sign": "yes"}, "the barrier to uniform reversal across the cation planes, in meV per formula unit": {"r²SCAN+rVV10": -12.2, "r²SCAN": -14.8, "PBEsol": -15.5, "LDA": -13.5, "HSE06": -18.1, "methods_agree_on_the_sign": "yes"}, "the barrier on the lowest free path found, in meV per formula unit": {"r²SCAN+rVV10": -10.6, "r²SCAN": -37.9, "PBEsol": -12.5, "methods_agree_on_the_sign": "yes among these, but there is no value in LDA", "note": "The two paths lead to different reversed states, by different routes, which the methods can rank differently."}, "the polarisation that reverses by the tetragonal structure, in μC/cm²": {"r²SCAN+rVV10": -0.6, "r²SCAN": -1.6, "PBEsol": -1.1, "LDA": -0.8, "methods_agree_on_the_sign": "yes"}, "the polarisation that reverses across the cation planes, in μC/cm²": {"r²SCAN+rVV10": 0.4, "r²SCAN": 1.3, "PBEsol": 0.9, "LDA": 0.7, "methods_agree_on_the_sign": "yes"}}, "r²SCAN+rVV10_structure_at_the_top_with_the_layers_changing_roles": {"cell_A": [[10.96, 0.0, 0.0], [0.0, 9.973, 0.0], [0.0, 0.0, 10.208]], "fractional_positions": {"In": "0.0159 0.9956 0.0287; 0.4759 0.2560 0.2787; 0.5207 0.4983 0.5244; 0.7717 0.7554 0.0259", "Hf": "0.0253 0.9954 0.5257; 0.9795 0.2510 0.2763; 0.9762 0.2503 0.7753; 0.0267 0.4934 0.0254; 0.0228 0.4974 0.5250; 0.9834 0.7495 0.2675; 0.9758 0.7587 0.7808; 0.2291 0.0001 0.2737; 0.2219 0.9936 0.7812; 0.2731 0.2522 0.0253; 0.2739 0.2512 0.5288; 0.2265 0.5006 0.7738; 0.2645 0.7562 0.0317; 0.2779 0.7555 0.5274; 0.5154 0.9968 0.0281; 0.5287 0.9993 0.5216; 0.4756 0.2504 0.7738; 0.5225 0.4974 0.0256; 0.4800 0.7524 0.2697; 0.7269 0.0006 0.2685; 0.7268 0.9897 0.7864; 0.7724 0.2566 0.0256; 0.7717 0.2470 0.5231; 0.7808 0.7524 0.5220", "Ta": "0.2325 0.4901 0.2830; 0.4755 0.7590 0.7810; 0.7234 0.4980 0.2719; 0.7253 0.4986 0.7669", "O": "0.1742 0.1095 0.1141; 0.0747 0.1025 0.3597; 0.1776 0.1015 0.6123; 0.0728 0.1063 0.8562; 0.0962 0.3746 0.1743; 0.1601 0.3707 0.4148; 0.0895 0.3736 0.6681; 0.1641 0.3773 0.9201; 0.1843 0.5985 0.1217; 0.0794 0.5985 0.3574; 0.1815 0.6023 0.6053; 0.0732 0.6057 0.8623; 0.1059 0.8609 0.1702; 0.1693 0.8794 0.4254; 0.0900 0.8708 0.6708; 0.1468 0.8626 0.9162; 0.4230 0.1476 0.1077; 0.3260 0.1385 0.3685; 0.4293 0.1459 0.6073; 0.3217 0.1437 0.8610; 0.3380 0.3906 0.1672; 0.3930 0.3891 0.4162; 0.3372 0.3708 0.6773; 0.4158 0.3726 0.9233; 0.4290 0.6522 0.1014; 0.3207 0.6416 0.3529; 0.4295 0.6532 0.6234; 0.3230 0.6505 0.8606; 0.3477 0.8831 0.1649; 0.4189 0.8663 0.4230; 0.3404 0.8752 0.6746; 0.3983 0.8797 0.9131; 0.6752 0.1022 0.1015; 0.5845 0.1104 0.3670; 0.6800 0.0988 0.6166; 0.5717 0.1032 0.8624; 0.5983 0.3733 0.1659; 0.6701 0.3803 0.4140; 0.5937 0.3727 0.6748; 0.6684 0.3918 0.9176; 0.6745 0.6032 0.1186; 0.5783 0.6055 0.3524; 0.6827 0.6067 0.6157; 0.5666 0.6074 0.8511; 0.5901 0.8788 0.1729; 0.6697 0.8761 0.4211; 0.5826 0.8693 0.6735; 0.6369 0.8592 0.9137; 0.9185 0.1534 0.1131; 0.8286 0.1399 0.3628; 0.9268 0.1472 0.6077; 0.8169 0.1522 0.8568; 0.8399 0.3879 0.1725; 0.9149 0.3692 0.4230; 0.8353 0.3835 0.6696; 0.9146 0.3728 0.9218; 0.9328 0.6440 0.1058; 0.8260 0.6280 0.3582; 0.9324 0.6456 0.6135; 0.8191 0.6325 0.8508; 0.8468 0.8757 0.1806; 0.9234 0.8591 0.4256; 0.8378 0.8750 0.6679; 0.8885 0.8875 0.9101"}}, "notes_on_the_results": {"doubts": ["In LDA no saddle was found near the free path's top, so it has no value there.", "On the free path HSE06 has only a point at the r²SCAN+rVV10 top, and is much lower there. Its own top may lie elsewhere on that path and be higher.", "The free path's top lies at 0.85 eV a cell in PET-MAD and 1.61 in r²SCAN+rVV10, where an atom has moved 0.17 Å from the path. So the search is a poor guide here, and it wasn't tested that this saddle still joins the two states."]}, "run_times": ["tighter r²SCAN+rVV10 relaxations of the phases in our DFT code, 15 runs (96 atoms): 111 to 164 s each on 8 vCPUs (Intel Xeon).", "one route's r²SCAN+rVV10 relaxations and elastic bands in our DFT code, with starts and steps from PET-MAD, 3 runs (96 atoms): 695 to 1,535 s each on 8 vCPUs (AMD EPYC).", "a search for paths with PET-MAD, and its r²SCAN+rVV10 saddles in our DFT code, 2 runs (96 atoms): 974 to 1,244 s each on 16 vCPUs (AMD EPYC, Intel Xeon).", "r²SCAN+rVV10 single points in our DFT code, with a search for lower electronic states and Bader charges (96 atoms): 767 s on 16 vCPUs (AMD EPYC).", "the phases, bands and saddle relaxed again in r²SCAN, in our DFT code, with steps from PET-MAD (96 atoms): 3,004 s on 8 vCPUs (Intel Xeon).", "tighter r²SCAN relaxations of the phases in our DFT code (96 atoms): 737 s on 8 vCPUs (Intel Xeon).", "r²SCAN single points in our DFT code, with a search for lower electronic states (96 atoms): 386 s on 16 vCPUs (AMD EPYC).", "the phases, bands and saddle relaxed again in PBEsol, in our DFT code, with steps from PET-MAD (96 atoms): 3,253 s on 8 vCPUs (Intel Xeon).", "tighter PBEsol relaxations of the phases in our DFT code (96 atoms): 612 s on 8 vCPUs (Intel Xeon).", "PBEsol single points in our DFT code, with a search for lower electronic states (96 atoms): 126 s on 16 vCPUs (AMD EPYC).", "the phases, bands and saddle relaxed again in LDA, in our DFT code, with steps from PET-MAD (96 atoms): 1,397 s on 8 vCPUs (AMD EPYC).", "tighter LDA relaxations of the phases in our DFT code (96 atoms): 531 s on 8 vCPUs (Intel Xeon).", "LDA single points in our DFT code, with a search for lower electronic states (96 atoms): 208 s on 16 vCPUs (Intel Xeon).", "HSE06 single points in our DFT code, with a search for lower electronic states (96 atoms): 3,128 s on 16 vCPUs (Intel Xeon).", "r²SCAN+rVV10 single points in our DFT code, with a search for lower electronic states and Berry phases (96 atoms): 1,834 s on 16 vCPUs (AMD EPYC).", "r²SCAN single points in our DFT code, with a search for lower electronic states and Berry phases (96 atoms): 1,960 s on 16 vCPUs (Intel Xeon).", "PBEsol single points in our DFT code, with a search for lower electronic states and Berry phases (96 atoms): 328 s on 16 vCPUs (AMD EPYC).", "LDA single points in our DFT code, with a search for lower electronic states and Berry phases (96 atoms): 306 s on 16 vCPUs (AMD EPYC).", "r²SCAN+rVV10 single points in our DFT code, with a search for lower electronic states, 2 runs (96 atoms): 118 to 123 s each on 16 vCPUs (AMD EPYC).", "HSE06 single points in our DFT code, with a search for lower electronic states (96 atoms): 82 s on one H100."]}